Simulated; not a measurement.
{"material": "amorphous SiO₂/largely crystalline HfO₂ with an oxide layer of 50% Pa and 50% Ta, at 3.6×10¹⁴ cations/cm²", "family": "thinner and thicker dipole layers between amorphous silica and largely crystalline hafnia", "design": {"dopant": "Ta", "codopant": "Pa", "share": 50, "cations": 4}, "added_cations_1e14_per_cm2": {"Pa": 1.81, "Ta": 1.81}, "method": "Learned potentials made this structure. NEP89 quenched the two films, and PET-MAD relaxed them, and then, with every mass set to 25 u, melted the middle of the stack at 5000 K, held it at 3200 K for 4.5 ps, cooled it to 1400 K in 9 ps and then to 100 K, and relaxed it. r²SCAN at 500 eV (PAW, Γ point, dipole correction) then relaxed it for up to 12 steps, towards 0.12 eV/Å. Atoms tagged 0 stayed where the potentials put them, and those tagged 2 moved as one body. The undoped stacks' and crystalline oxides' values were calculated beforehand in the DFT code, with the same PAW files. A threshold shift is the vacuum step of a blank, which is the same stack with a layer of HfO₂, less this stack's. The blank's layer has as many cations as this one. What HSE06 adds to the blank is taken from a blank with eight. No cell was tested for whether bonds still join the silica to the hafnia.", "check_against_measurements": "At this dose the method failed its check. With La, Al and Y, mean shifts from the blank were 0.165 V off, where predicting no shift gives 0.166, though the three came out in the measured order. From the stack with no layer, which wasn't the check's zero, they were 0.05 V off. The measured values were interpolated or scaled from other doses, and the other elements and quantities are unchecked at this one. No measured shift was compared for Pa. Measured with Ta alone, in other stacks: about +0.1 V from a cap of unknown dose (Sato et al., VLSI Symposium 2008).", "limits": "There is no silicon channel, gate metal or fixed charge, and the layer was put at the interface by hand. The potentials have no explicit long-range electrostatics. PET-MAD's energies favour large dipoles more than r²SCAN's do, so it probably exaggerates differences between layers. The slab's free faces can set its gap. The melt's height is fixed by an assumed volume for each oxide, which the added thickness mostly repeats.", "note": "This is one small glass. Its step scatters from glass to glass by 0.6 to 1.2 V, depending on the layer, so only the mean of many is a prediction. A state's shares are as the DFT code divides it among the atoms, and another division would give other shares.", "zero_of_the_shifts": "The blank only adds HfO₂ to HfO₂, which should shift nothing, yet its vacuum step lies 0.21 ± 0.05 V from that of the stack with no layer, for an unknown cause. So the zero of these shifts is unsure by about that much, and those from the blank were mostly more negative than the measured ones.", "threshold_shift_of_all_cells_V": {"mean": -0.216, "standard_error": 0.064, "cells": 125, "mean_from_the_stack_with_no_layer": -0.003}, "r2SCAN": {"vacuum_step_hafnia_less_silica_eV": -1.953, "slab_gap_eV": 2.756, "highest_filled_state_shares": {"O": 0.94, "Si": 0.01, "Hf": 0.04, "Pa": 0.01, "Ta": 0.0}, "lowest_empty_state_shares": {"O": 0.1, "Si": 0.0, "Hf": 0.01, "Pa": 0.88, "Ta": 0.01}, "threshold_shift_V": 1.033, "largest_force_left_eV_per_angstrom": 0.115, "dopants": {"Pa": {"effective_coordination_number": 5.07, "oxygen_bond_angstrom": 2.17, "share_of_its_oxygens_on_Si": 0.09, "share_of_its_oxygens_on_Hf": 1.0}, "Ta": {"effective_coordination_number": 5.06, "oxygen_bond_angstrom": 1.943, "share_of_its_oxygens_on_Si": 0.18, "share_of_its_oxygens_on_Hf": 0.91}}, "Si_O_Si_bridges": 42, "oxygens_on_one_Si": 12, "O_O_bonds": 0}, "structure_from_the_learned_potentials": {"cell_angstrom": [10.5, 10.5, 28.0], "elements": "O Si O Si O O O O O O Si O Si O O O O Si O Si O O O Si O O Si O O O O Si Si Si O O Si O Si O O O O O O O Si Si Si O Si O Si Si O Si O O O O Si O Si Si O O O O O O Si O O Hf O O Hf Hf Hf Hf O Hf O O Hf O Hf Hf Hf Hf O Hf O O O Hf O O Hf Hf O O O O O O O O O O O Hf Hf O O O O O Hf O Hf Hf O Hf Hf O O O Hf O O O O O O O Hf O O O O O O O O O O Pa O Pa O O O Ta O Ta O O", "tags": "01110011101001001010010001100110000011100011000111010000011110111111101121121222211212222111122112211222212212121121222121121112222112111112121111111111111111", "positions_angstrom": [[3.092, 1.121, 7.547], [0.42, 9.663, 10.267], [5.48, 6.027, 9.517], [6.412, 9.107, 11.061], [2.183, 6.984, 5.756], [3.866, 6.94, 7.796], [1.804, 2.19, 9.589], [10.145, 8.383, 9.632], [2.917, 0.901, 11.563], [9.058, 6.115, 8.465], [3.985, 10.478, 12.364], [5.565, 9.463, 7.388], [1.804, 0.98, 8.512], [10.354, 6.0, 10.61], [3.583, 2.873, 5.733], [0.832, 9.074, 6.394], [9.132, 3.715, 10.46], [8.568, 6.41, 6.954], [1.71, 10.074, 9.362], [7.041, 9.083, 7.95], [3.903, 4.361, 8.03], [8.622, 8.397, 16.769], [1.005, 6.893, 8.067], [4.42, 4.039, 6.516], [9.868, 6.897, 6.065], [7.672, 5.65, 11.481], [8.566, 0.669, 11.123], [9.535, 0.22, 5.386], [8.294, 2.97, 8.015], [1.189, 2.808, 12.17], [5.061, 9.973, 11.242], [8.001, 0.454, 5.919], [0.483, 0.132, 6.121], [3.167, 1.306, 5.942], [6.786, 10.088, 5.181], [8.024, 4.979, 6.332], [3.456, 5.027, 11.606], [6.568, 3.84, 9.986], [7.168, 1.747, 16.203], [7.524, 7.674, 7.196], [7.779, 2.079, 5.74], [0.487, 0.898, 7.568], [6.826, 8.818, 9.513], [9.819, 4.809, 12.886], [7.997, 10.326, 7.448], [5.934, 3.531, 6.722], [3.774, 6.914, 6.152], [7.934, 3.041, 9.611], [2.32, 2.329, 11.134], [0.734, 9.473, 11.822], [7.532, 3.424, 6.664], [5.117, 5.319, 11.97], [3.947, 5.738, 8.903], [5.308, 9.598, 5.791], [4.627, 8.132, 5.44], [0.841, 7.464, 6.543], [4.285, 0.281, 5.374], [7.625, 1.572, 10.187], [7.738, 9.875, 11.582], [9.859, 0.387, 10.217], [8.954, 0.801, 14.026], [4.343, 5.45, 5.688], [10.321, 6.83, 9.224], [6.253, 5.252, 10.704], [2.478, 0.776, 15.03], [2.397, 5.503, 12.68], [3.506, 3.454, 11.213], [3.028, 5.789, 10.206], [8.97, 1.373, 12.537], [1.712, 0.873, 5.309], [9.28, 5.04, 11.402], [8.294, 1.874, 15.038], [3.766, 3.077, 20.812], [6.25, 6.744, 13.649], [8.036, 4.77, 19.124], [8.967, 8.323, 22.767], [8.685, 10.065, 18.554], [10.264, 3.072, 22.395], [2.352, 8.324, 21.294], [5.016, 3.072, 22.397], [6.487, 10.072, 21.005], [9.908, 7.016, 15.397], [7.798, 8.374, 19.208], [9.016, 6.571, 20.809], [3.983, 2.094, 14.837], [8.966, 1.325, 22.767], [10.263, 6.572, 22.395], [10.265, 10.071, 22.396], [7.6, 1.322, 21.291], [4.414, 6.748, 18.618], [4.98, 8.6, 18.345], [3.932, 2.878, 18.705], [0.783, 5.528, 15.336], [9.016, 10.071, 20.81], [3.718, 8.325, 22.77], [6.58, 4.82, 16.739], [0.628, 2.938, 15.339], [3.717, 4.829, 22.771], [2.351, 4.825, 21.295], [3.854, 10.196, 18.74], [2.532, 1.388, 19.224], [0.908, 4.822, 22.817], [3.717, 1.326, 22.77], [8.967, 4.824, 22.768], [1.238, 6.574, 21.006], [2.89, 6.703, 17.243], [9.017, 3.073, 20.809], [6.16, 8.322, 22.815], [0.118, 6.67, 17.764], [6.489, 3.072, 21.006], [2.523, 4.7, 19.108], [5.015, 10.072, 22.396], [1.219, 9.255, 13.682], [7.597, 2.979, 17.208], [6.159, 1.322, 22.818], [0.085, 7.66, 13.697], [1.238, 3.073, 21.008], [1.238, 10.074, 21.007], [7.602, 4.822, 21.292], [7.87, 1.283, 19.258], [2.35, 1.324, 21.296], [8.476, 6.633, 18.384], [9.789, 1.156, 17.658], [7.6, 8.323, 21.292], [1.165, 4.172, 13.61], [2.895, 2.837, 16.929], [5.007, 1.263, 18.389], [3.766, 10.074, 20.812], [5.014, 6.572, 22.395], [6.487, 6.572, 21.005], [3.767, 6.575, 20.811], [4.944, 4.583, 18.033], [5.645, 8.221, 14.918], [0.909, 8.323, 22.819], [10.397, 0.238, 14.517], [2.615, 8.244, 19.233], [8.964, 2.94, 18.714], [10.497, 9.197, 18.596], [8.492, 5.67, 16.56], [0.909, 1.322, 22.819], [2.358, 9.994, 17.364], [6.159, 4.821, 22.817], [6.199, 7.805, 11.977], [0.205, 3.586, 18.037], [4.743, 0.96, 13.419], [7.212, 0.155, 16.739], [6.421, 6.55, 17.807], [1.091, 1.318, 16.46], [7.969, 7.381, 14.488], [1.634, 4.842, 17.176], [0.884, 8.478, 15.885], [3.154, 9.3, 13.13], [5.738, 2.355, 15.793], [7.25, 8.952, 15.52], [3.058, 3.644, 14.303], [1.361, 8.296, 17.742], [5.97, 5.26, 14.948], [7.879, 10.047, 14.194]]}, "structure_after_r2SCAN": {"cell_angstrom": [10.5, 10.5, 28.0], "elements": "O Si O Si O O O O O O Si O Si O O O O Si O Si O O O Si O O Si O O O O Si Si Si O O Si O Si O O O O O O O Si Si Si O Si O Si Si O Si O O O O Si O Si Si O O O O O O Si O O Hf O O Hf Hf Hf Hf O Hf O O Hf O Hf Hf Hf Hf O Hf O O O Hf O O Hf Hf O O O O O O O O O O O Hf Hf O O O O O Hf O Hf Hf O Hf Hf O O O Hf O O O O O O O Hf O O O O O O O O O O Pa O Pa O O O Ta O Ta O O", "tags": "01110011101001001010010001100110000011100011000111010000011110111111101121121222211212222111122112211222212212121121222121121112222112111112121111111111111111", "positions_angstrom": [[3.092, 1.121, 7.547], [0.461, 9.636, 10.223], [5.494, 6.005, 9.517], [6.516, 9.034, 11.026], [2.183, 6.984, 5.756], [3.866, 6.94, 7.796], [1.799, 2.192, 9.576], [10.158, 8.354, 9.644], [3.052, 0.841, 11.431], [9.058, 6.115, 8.465], [4.121, 10.425, 12.225], [5.565, 9.463, 7.388], [1.804, 0.98, 8.512], [10.365, 5.978, 10.616], [3.583, 2.873, 5.733], [0.832, 9.074, 6.394], [9.18, 3.691, 10.454], [8.568, 6.41, 6.954], [1.747, 10.052, 9.321], [7.041, 9.083, 7.95], [3.903, 4.361, 8.03], [8.961, 8.175, 16.635], [1.005, 6.893, 8.067], [4.42, 4.039, 6.516], [9.868, 6.897, 6.065], [7.704, 5.566, 11.557], [8.643, 0.619, 11.094], [9.535, 0.22, 5.386], [8.294, 2.97, 8.015], [1.292, 2.64, 12.174], [5.168, 9.904, 11.107], [8.001, 0.454, 5.919], [0.483, 0.132, 6.121], [3.167, 1.306, 5.942], [6.786, 10.088, 5.181], [8.024, 4.979, 6.332], [3.505, 4.97, 11.576], [6.616, 3.829, 9.965], [7.404, 1.506, 16.134], [7.524, 7.674, 7.196], [7.779, 2.079, 5.74], [0.487, 0.898, 7.568], [6.921, 8.737, 9.493], [9.918, 4.705, 12.892], [7.997, 10.326, 7.448], [5.934, 3.531, 6.722], [3.774, 6.914, 6.152], [7.973, 3.019, 9.611], [2.405, 2.261, 11.081], [0.81, 9.482, 11.777], [7.532, 3.424, 6.664], [5.157, 5.256, 11.948], [3.947, 5.738, 8.903], [5.308, 9.598, 5.791], [4.627, 8.132, 5.44], [0.841, 7.464, 6.543], [4.285, 0.281, 5.374], [7.677, 1.57, 10.239], [7.817, 9.828, 11.555], [9.896, 0.35, 10.136], [9.195, 0.619, 13.968], [4.343, 5.45, 5.688], [10.326, 6.808, 9.222], [6.284, 5.222, 10.686], [2.738, 0.631, 14.917], [2.435, 5.38, 12.665], [3.564, 3.41, 11.151], [3.046, 5.776, 10.217], [9.168, 1.245, 12.505], [1.712, 0.873, 5.309], [9.347, 4.986, 11.421], [8.523, 1.682, 14.974], [4.172, 2.79, 20.661], [6.509, 6.553, 13.522], [8.399, 4.501, 18.992], [9.372, 8.036, 22.616], [9.088, 9.783, 18.406], [10.669, 2.785, 22.244], [2.758, 8.037, 21.143], [5.421, 2.785, 22.246], [6.892, 9.785, 20.854], [10.176, 6.828, 15.23], [8.218, 8.098, 19.066], [9.421, 6.284, 20.658], [4.207, 2.01, 14.74], [9.372, 1.038, 22.616], [10.669, 6.284, 22.244], [10.67, 9.784, 22.245], [8.006, 1.035, 21.14], [4.748, 6.453, 18.461], [5.35, 8.301, 18.193], [4.292, 2.611, 18.556], [1.04, 5.353, 15.247], [9.421, 9.784, 20.659], [4.123, 8.038, 22.619], [6.918, 4.575, 16.572], [0.929, 2.763, 15.373], [4.122, 4.542, 22.62], [2.756, 4.538, 21.144], [4.252, 9.909, 18.583], [2.901, 1.093, 19.055], [1.313, 4.536, 22.666], [4.122, 1.038, 22.618], [9.372, 4.537, 22.617], [1.644, 6.287, 20.855], [3.203, 6.45, 17.086], [9.423, 2.786, 20.658], [6.566, 8.034, 22.664], [0.488, 6.436, 17.631], [6.894, 2.785, 20.855], [2.919, 4.443, 18.943], [5.42, 9.784, 22.245], [1.421, 9.116, 13.567], [7.849, 2.724, 17.142], [6.565, 1.035, 22.667], [0.311, 7.504, 13.54], [1.643, 2.786, 20.857], [1.644, 9.787, 20.856], [8.007, 4.535, 21.14], [8.266, 0.992, 19.12], [2.756, 1.037, 21.144], [8.836, 6.346, 18.237], [10.095, 0.95, 17.471], [8.006, 8.036, 21.141], [1.285, 4.005, 13.589], [3.211, 2.563, 16.805], [5.387, 1.005, 18.29], [4.172, 9.787, 20.66], [5.42, 6.285, 22.244], [6.893, 6.285, 20.854], [4.172, 6.288, 20.66], [5.272, 4.324, 17.851], [5.924, 8.006, 14.847], [1.314, 8.036, 22.668], [10.656, 0.106, 14.477], [2.981, 7.986, 19.081], [9.305, 2.678, 18.569], [10.937, 9.038, 18.373], [8.822, 5.41, 16.409], [1.314, 1.035, 22.668], [2.82, 9.696, 17.153], [6.565, 4.534, 22.666], [6.305, 7.737, 11.944], [0.564, 3.377, 17.986], [4.888, 0.915, 13.265], [7.48, -0.084, 16.635], [6.773, 6.269, 17.683], [1.42, 1.049, 16.393], [8.234, 7.168, 14.368], [1.948, 4.578, 17.021], [1.198, 8.294, 15.712], [3.33, 9.218, 12.98], [5.983, 2.12, 15.697], [7.53, 8.727, 15.434], [3.229, 3.557, 14.268], [1.765, 8.041, 17.533], [6.268, 5.045, 14.812], [8.18, 9.825, 14.113]]}, "run_times": ["melt and quench of 2 cells with the learned potential PET-MAD, 64 runs (158 atoms): 1,996 to 6,061 s each on 4 vCPUs (AMD EPYC, Intel Xeon).", "r²SCAN relaxation, 128 runs (158 atoms): 222 to 3,724 s each on 16 vCPUs (AMD EPYC, Intel Xeon).", "HSE06 single point, 4 runs (158 atoms): 370 to 707 s each on 16 vCPUs (AMD EPYC, Intel Xeon)."]}